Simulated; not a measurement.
{"formula": "Li3AsO4", "space_group": "Pmn2_1", "property": "electric field gradients and quadrupole couplings", "method": {"name": "r²SCAN", "program": "dft", "known_error": "In our tests on 74 crystals, 83 quadrupole couplings of various elements lay typically 10% from the measured ones, and within 25% four times in five, though small ones can be far off."}, "notes": ["The gradients are for atoms at rest. Vzz is the tensor's principal value of largest size. A coupling is the size of eQVzz/h, for the isotope's tabulated quadrupole moment Q (Stone, IAEA, INDC(NDS)-0833, 2021). A site's number counts its element's sites in the structure's order.", "The remaining notes are on the crystal's structure and ground state.", "The gap in r²SCAN is typically 20 to 30% too narrow, by our tests."], "caution": "Some of these results are doubtful; see the notes after them.", "structure": {"cell": {"a": 6.25, "b": 5.366, "c": 4.943}, "sites": [["Li", "2a", 0, 0.1655, 0], ["Li", "4b", 0.2478, 0.331, 0.4999], ["As", "2a", 0, 0.8296, 0.4924], ["O", "2a", 0, 0.1285, 0.602], ["O", "2a", 0, 0.8245, 0.1498], ["O", "4b", 0.2219, 0.6804, 0.6047]], "relaxed_in": "r²SCAN", "starting_structure": "a calculated one from the Materials Project"}, "values": {"sites": {"Li1": {"Vzz_1e21_V_per_m2": 0.073, "asymmetry": 1.0, "isotope": "7Li", "quadrupole_coupling_size_MHz": 0.071, "highest_NQR_line_MHz": 0.041}, "Li2": {"Vzz_1e21_V_per_m2": -0.046, "asymmetry": 0.04, "isotope": "7Li", "quadrupole_coupling_size_MHz": 0.045, "highest_NQR_line_MHz": 0.022}, "As": {"Vzz_1e21_V_per_m2": 0.33, "asymmetry": 0.93, "Vzz_axis": "at 27° to its shortest bond (to O)", "isotope": "75As", "quadrupole_coupling_size_MHz": 2.49, "highest_NQR_line_MHz": 1.41}, "O1": {"Vzz_1e21_V_per_m2": 12.7, "asymmetry": 0.06, "isotope": "17O", "quadrupole_coupling_size_MHz": 7.86, "highest_NQR_line_MHz": 2.36}, "O2": {"Vzz_1e21_V_per_m2": 12.6, "asymmetry": 0.06, "isotope": "17O", "quadrupole_coupling_size_MHz": 7.81, "highest_NQR_line_MHz": 2.34}, "O3": {"Vzz_1e21_V_per_m2": 12.6, "asymmetry": 0.01, "isotope": "17O", "quadrupole_coupling_size_MHz": 7.82, "highest_NQR_line_MHz": 2.34}}}, "ground_state": {"method": "r²SCAN", "program": "dft", "energy_above_hull_meV_per_atom": 0, "magnetic_order": "none"}, "notes_on_the_results": {"notes": ["By Löwdin's projections, As's p orbital along the axis of Vzz holds 0.68 electrons, and the two across it 0.68 each on average. These counts move charge from anions to cations, so they compare only between sites with like neighbours, and to about 0.03 electron. In our tests an imbalance of under 0.2 electron followed the gradient poorly.", "Where the asymmetry is near 1, Vzz's sign and axis say little."]}, "run_times": {"this_property": ["r²SCAN single point with electric field gradients (16 atoms, 240 k-points): 16 s on 4 vCPUs (AMD EPYC).", "r²SCAN single point (16 atoms, 240 k-points): 13 s on 4 vCPUs (AMD EPYC).", "Together these used 1.9 vCPU-minutes."]}}